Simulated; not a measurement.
{"formula": "Ba5LaS6", "space_group": "C2/m", "property": "electric field gradients and quadrupole couplings", "method": {"name": "r²SCAN+rVV10", "program": "dft", "known_error": "In our tests on 74 crystals, 83 quadrupole couplings of various elements lay typically 10% from the measured ones, and within 25% four times in five, though small ones can be far off."}, "notes": ["The gradients are for atoms at rest. Vzz is the tensor's principal value of largest size. A coupling is the size of eQVzz/h, for the isotope's tabulated quadrupole moment Q (Stone, IAEA, INDC(NDS)-0833, 2021). A site's number counts its element's sites in the structure's order."], "caution": "Some of these results are doubtful; see the notes after them.", "values": {"sites": {"Ba1": {"Vzz_1e21_V_per_m2": 6.88, "asymmetry": 0.96, "isotope": "137Ba", "quadrupole_coupling_size_MHz": 39.3, "highest_NQR_line_MHz": 22.5}, "Ba2": {"Vzz_1e21_V_per_m2": -3.92, "asymmetry": 0.32, "isotope": "137Ba", "quadrupole_coupling_size_MHz": 22.4, "highest_NQR_line_MHz": 11.4}, "Ba3": {"Vzz_1e21_V_per_m2": 2.99, "asymmetry": 0.11, "isotope": "137Ba", "quadrupole_coupling_size_MHz": 17.1, "highest_NQR_line_MHz": 8.54}, "La": {"Vzz_1e21_V_per_m2": 0.34, "asymmetry": 0.78, "Vzz_axis": "at 73° to its shortest bond (to S)", "isotope": "139La", "quadrupole_coupling_size_MHz": 1.68, "highest_NQR_line_MHz": 0.336}, "S1": {"Vzz_1e21_V_per_m2": 1.16, "asymmetry": 0.52, "isotope": "33S", "quadrupole_coupling_size_MHz": 1.94, "highest_NQR_line_MHz": 1.01}, "S2": {"Vzz_1e21_V_per_m2": 1.14, "asymmetry": 0.3, "isotope": "33S", "quadrupole_coupling_size_MHz": 1.91, "highest_NQR_line_MHz": 0.968}}}, "structure": {"cell": {"a": 7.705, "b": 13.321, "c": 7.686, "beta": 109.51}, "sites": [["Ba", "2a", 0, 0, 0], ["Ba", "4g", 0, 0.3302, 0], ["Ba", "4h", 0, 0.166, 0.5], ["La", "2d", 0, 0.5, 0.5], ["S", "4i", 0.2662, 0, 0.7405], ["S", "8j", 0.2368, 0.3425, 0.7382]], "relaxed_in": "r²SCAN+rVV10", "starting_structure": "a calculated one from the Alexandria database"}, "ground_state": {"method": "r²SCAN+rVV10", "program": "dft", "energy_above_hull_meV_per_atom": 18, "magnetic_order": "none"}, "notes_on_the_results": {"notes": ["At La, a coarser mesh of k-points changes the gradient by 17%.", "At Ba1, Ba2, Ba3, S1 and S2, a coarser mesh of k-points may change the gradient by up to a quarter, or by 0.04 × 10²¹ V/m² where it is small.", "Where the asymmetry is near 1, Vzz's sign and axis say little.", "The remaining notes are on the crystal's structure and ground state.", "The ground state's Fermi level lies about 0.6 eV above a gap of about 2.4 eV, with 1 electron between them for every 12 atoms."]}, "run_times": {"this_property": ["r²SCAN+rVV10 single point with electric field gradients, 2 runs (12 atoms): 18 s (294 k-points) and 21 s (525 k-points) on 16 vCPUs (AMD EPYC)."]}}